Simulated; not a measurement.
{"series": "Capture at the levels of Sn_In–v_In in crystalline InGaZnO₄, with Ga and Zn ordered in rows", "what_changes": "the charge", "about": "These values are gathered from the members' own records, and the series may have further members that aren't given here. A pair of members is compared in the methods that have both. The methods disagree on it if two put it in opposite orders, each by more than any stated margin, and it's otherwise too close to tell if one is within that margin. Signs are counted likewise. A percentage is null where the mean size is within the margin. Agreement between methods doesn't show that they're right.", "quantities": [{"quantity": "the level above the valence band, in eV", "methods_and_checks": ["DFT, in supercells of 120 to 224 sites, with the screened hybrid HSE06, r²SCAN with 1/ε∞ of exact exchange (DD-r²SCAN), the middle-range hybrid HISS and plain r²SCAN. Each has its own band edges and its own curves, along the line between the two charges' minima. A small v is a vacancy. HSE06's levels passed their lab check, missing 55 measured ones, mostly in Si, Ge and GaN, by 0.13 eV on average (10% of the gap), while HISS's and r²SCAN's failed it. HSE06's differences within a host missed by 0.14 eV, nearly their own mean size, its only three in oxides were about 0.4 eV too shallow, and no gate oxide or silicon nitride was checked."], "members": [{"member": "(+2/+1)", "note": "It lies on site 2 of In's 2 kinds (6 O at a mean 2.19 Å in the crystal) and site 2 of In's 2 kinds (6 O at a mean 2.19 Å in the crystal). Its own record has further notes. The search for starts, in HSE06 or r²SCAN, met a state well under its own lowest Sn_In–v_In(+2), at this charge or another, in which the host had rearranged further or another defect had formed. That state wasn't taken as a start.", "HSE06": 0.55, "DD-r²SCAN": 1.22, "HISS": 1.15}, {"member": "(-1/-2)", "note": "It lies on site 1 of In's 2 kinds (6 O at a mean 2.19 Å in the crystal) and site 2 of In's 2 kinds (6 O at a mean 2.19 Å in the crystal).", "HSE06": 1.25, "DD-r²SCAN": 1.93, "HISS": 1.84, "r²SCAN": 0.44}], "agreement": {"margin": 0.03, "all methods": {"on_each_member's_sign": {"disagree": 0}, "on_each_pair's_order": {"disagree": 0}}, "DD-r²SCAN against HSE06": {"on_each_member's_sign": {"disagree": 0}, "on_each_pair's_order": {"disagree": 0}, "mean_difference": 0.675, "mean_absolute_difference_as_percent_of_the_mean_size": 75.0, "mean_absolute_difference_in_changes_between_members_as_percent_of_their_mean_size": 1.4}, "HISS against HSE06": {"on_each_member's_sign": {"disagree": 0}, "on_each_pair's_order": {"disagree": 0}, "mean_difference": 0.595, "mean_absolute_difference_as_percent_of_the_mean_size": 66.1, "mean_absolute_difference_in_changes_between_members_as_percent_of_their_mean_size": 1.4}}}, {"quantity": "the mean of the two charges' relaxation energies, in eV", "methods_and_checks": ["DFT, in supercells of 120 to 224 sites, with the screened hybrid HSE06, r²SCAN with 1/ε∞ of exact exchange (DD-r²SCAN), the middle-range hybrid HISS and plain r²SCAN. Each has its own band edges and its own curves, along the line between the two charges' minima. A small v is a vacancy. These missed their lab check: 20 in HSE06, mostly in GaN, were too large by 0.17 eV on average (53% of their mean), as an offset and not a factor, though changes within a host were good to 28%."], "members": [{"member": "(+2/+1)", "note": "It lies on site 2 of In's 2 kinds (6 O at a mean 2.19 Å in the crystal) and site 2 of In's 2 kinds (6 O at a mean 2.19 Å in the crystal). Its own record has further notes. HSE06's rests on an extended curve.", "HSE06": 1.14, "DD-r²SCAN": 1.25, "HISS": 1.33}, {"member": "(-1/-2)", "note": "It lies on site 1 of In's 2 kinds (6 O at a mean 2.19 Å in the crystal) and site 2 of In's 2 kinds (6 O at a mean 2.19 Å in the crystal). HSE06's and r²SCAN's rest on an extended curve.", "HSE06": 1.12, "DD-r²SCAN": 1.24, "HISS": 1.33}]}, {"quantity": "the classical barrier to capturing an electron, in eV, where the level is in the gap and the curves give one under 2.5", "methods_and_checks": ["DFT, in supercells of 120 to 224 sites, with the screened hybrid HSE06, r²SCAN with 1/ε∞ of exact exchange (DD-r²SCAN), the middle-range hybrid HISS and plain r²SCAN. Each has its own band edges and its own curves, along the line between the two charges' minima. A small v is a vacancy. These missed their lab check: half of 16 in HSE06 were 0.12 to 2.3 eV where the measured activation energy is under 0.09, so a high one doesn't show that the real capture is slow."], "members": [{"member": "(+2/+1)", "note": "It lies on site 2 of In's 2 kinds (6 O at a mean 2.19 Å in the crystal) and site 2 of In's 2 kinds (6 O at a mean 2.19 Å in the crystal). Its own record has further notes. HSE06's and DD-r²SCAN's rest on an extended curve."}, {"member": "(-1/-2)", "note": "It lies on site 1 of In's 2 kinds (6 O at a mean 2.19 Å in the crystal) and site 2 of In's 2 kinds (6 O at a mean 2.19 Å in the crystal).", "HSE06": 0.06}]}, {"quantity": "the classical barrier to capturing a hole, in eV, where the level is in the gap and the curves give one under 2.5", "methods_and_checks": ["DFT, in supercells of 120 to 224 sites, with the screened hybrid HSE06, r²SCAN with 1/ε∞ of exact exchange (DD-r²SCAN), the middle-range hybrid HISS and plain r²SCAN. Each has its own band edges and its own curves, along the line between the two charges' minima. A small v is a vacancy. These missed their lab check: half of 16 in HSE06 were 0.12 to 2.3 eV where the measured activation energy is under 0.09, so a high one doesn't show that the real capture is slow."], "members": [{"member": "(+2/+1)", "note": "It lies on site 2 of In's 2 kinds (6 O at a mean 2.19 Å in the crystal) and site 2 of In's 2 kinds (6 O at a mean 2.19 Å in the crystal). Its own record has further notes. HSE06's rests on an extended curve.", "HSE06": 0.07, "DD-r²SCAN": 0.0, "HISS": 0.0}, {"member": "(-1/-2)", "note": "It lies on site 1 of In's 2 kinds (6 O at a mean 2.19 Å in the crystal) and site 2 of In's 2 kinds (6 O at a mean 2.19 Å in the crystal). HSE06's, DD-r²SCAN's, HISS's and r²SCAN's rest on an extended curve.", "HSE06": 0.01, "HISS": 0.07, "r²SCAN": 0.0}]}]}